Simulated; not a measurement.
{"material": "amorphous B₃₇Al₃₆Si₂₇ oxynitride with 32% N", "family": "silicate glasses and oxynitrides", "design": {"base": "B", "second": "Al", "second_percent": 36, "third": "Si", "third_percent": 27, "fourth": null, "fourth_percent": 0, "nitrogen": 32}, "nominal_atomic_percent": {"Al": 14.94, "B": 15.36, "N": 18.72, "O": 39.78, "Si": 11.21}, "method": "One cell of this glass, which learned potentials quenched from the melt and DFT then relaxed. One cell's values scatter about the glass's. Springs kept the hot anions from pairing. So fast a quench leaves more disorder than a real glass has, and the composition may really crystallise or unmix. VASP then calculated the cells in r²SCAN+rVV10 at one k-point, without spin. A cell counts as relaxed if no force is over 0.15 eV/Å. A learned potential proposes how the ions follow a strain or a field, and directions in which it slides are pinned. That can leave one cell's modulus a fifth too high. The moduli are Voigt's averages, an upper bound. Neighbours are counted within 1.32 times the cation's usual distance to its three nearest anions, and their means are over the cations. The mean bond length averages each kind of bond's median. The formation energy is from the elements' crystals and molecules, whose runs had their own cutoff and k-meshes, with no correction. The electrons' responses are plain r²SCAN's. The spectrum is of independent electrons on a finer mesh, with the empty bands raised by HSE06's shift. Tauc's line is fitted where α is 30,000 to 200,000 per cm, and no gap is given where it ends well below the cells' lowest transitions. The index is at 633 nm, from ε∞ in a finite field, with that spectrum's dispersion.", "check_against_measurements": {"summary": "Against measurements on dense films and bulk glasses of oxides and oxynitrides, this method's mean error, and its root-mean-square error in a change, were: density 1% low and 5% (45 cases); Young's modulus 18% low and 21% (29 cases); index 1% high and 3% (34 cases); dielectric constant κ 3% low and 37% (76 cases); Tauc gap 13% low and 23% (31 cases, and 1 with no value). Over amorphous materials of all sorts, they were 1% high and 2% for 50 bond lengths, and 1% high and 13% for 53 coordination numbers. No formation energy or thermal conductivity was compared.", "properties": {"density": {"bar": "met", "least_change_taken_as_resolved": "12%"}, "Young's modulus": {"bar": "missed, with an error in a change of 21% (23% among films), against a bar of 11% and 64% for predicting no change", "least_change_taken_as_resolved": "26%"}, "refractive index": {"bar": "missed, with an error in a change of 4.1% among films, against a bar of 3.5% and 19% for predicting no change", "least_change_taken_as_resolved": "7%"}, "dielectric constant κ": {"bar": "missed, with an error in a change of 37% (45% among films), against a bar of 15% and 90% for predicting no change", "least_change_taken_as_resolved": "57%"}, "Tauc gap": {"bar": "missed, with an error in a change of 23%, against a bar of 9% and 39% for predicting no change", "least_change_taken_as_resolved": "26%"}, "mean bond length": {"bar": "missed, with an error in a change of 2.7% among films, against a bar of 2% and 22% for predicting no change", "least_change_taken_as_resolved": "4%"}, "mean coordination number": {"bar": "missed, with an error in a change of 13% (15% among films), against a bar of 10% and 69% for predicting no change", "least_change_taken_as_resolved": "17%"}}}, "caution": "Some of these results are doubtful; see the notes after them.", "atoms_in_the_cell": {"Al": 15, "B": 16, "N": 19, "O": 40, "Si": 11}, "density_g_per_cm3": 2.321, "youngs_modulus_gpa": 82.982, "mean_coordination": 3.548, "mean_bond_length_angstrom": 1.647, "formation_energy_ev_per_atom": -2.198, "bulk_modulus_gpa": 64.811, "shear_modulus_gpa": 32.248, "failures": [], "structure_from_the_learned_potential": {"cubic_cell_side_angstrom": 10.857, "positions_angstrom": {"Al": [[10.233, 6.644, 4.066], [5.433, 6.818, 1.528], [8.411, 4.221, 0.794], [7.136, 8.871, 3.416], [4.522, 3.869, 3.192], [5.649, 2.027, 7.84], [10.735, 0.228, 8.595], [7.166, 5.551, 3.541], [2.434, 6.618, 0.619], [0.506, 9.402, 0.391], [4.365, 0.715, 10.36], [4.068, 1.267, 2.482], [8.795, 9.247, 10.135], [0.58, 7.803, 9.278], [4.843, 5.249, 5.805]], "B": [[3.073, 9.338, 6.231], [3.274, 0.732, 7.541], [9.63, 0.203, 5.973], [1.761, 5.022, 2.931], [7.457, 4.392, 7.721], [5.134, 1.608, 5.084], [9.203, 2.04, 9.953], [1.182, 1.126, 6.536], [3.195, 4.516, 9.714], [6.882, 0.567, 9.982], [8.164, 0.881, 7.996], [8.304, 5.88, 6.026], [9.123, 8.001, 2.063], [9.771, 9.309, 4.178], [7.694, 7.389, 10.8], [0.924, 8.258, 5.543]], "N": [[10.622, 8.303, 4.749], [2.371, 3.608, 8.859], [3.868, 7.689, 1.233], [3.958, 1.406, 8.649], [9.298, 1.356, 8.801], [3.309, 10.18, 7.43], [5.695, 1.079, 6.185], [0.774, 7.522, 0.248], [8.359, 0.316, 6.651], [10.519, 9.485, 9.518], [4.591, 2.119, 4.027], [8.574, 8.153, 0.736], [9.949, 6.903, 2.355], [1.391, 5.46, 1.659], [0.017, 0.532, 6.681], [2.816, 1.469, 0.212], [2.418, 1.687, 6.704], [8.869, 8.996, 3.084], [6.875, 0.885, 8.585]], "O": [[6.455, 7.266, 2.993], [2.177, 9.803, 1.026], [6.638, 10.089, 4.49], [5.025, 5.11, 1.726], [5.937, 1.113, 10.799], [6.553, 6.782, 0.201], [10.442, 6.594, 8.616], [8.145, 5.09, 8.7], [6.503, 3.524, 7.955], [1.84, 9.28, 5.662], [5.685, 4.796, 4.285], [4.54, 10.492, 1.775], [1.16, 7.037, 6.196], [0.902, 5.541, 4.132], [4.182, 3.826, 6.718], [8.616, 6.886, 6.868], [8.061, 7.661, 9.365], [2.176, 8.319, 8.894], [6.835, 3.893, 0.104], [6.486, 9.213, 6.855], [9.172, 2.669, 0.17], [9.657, 10.574, 4.712], [7.822, 4.665, 6.385], [8.557, 6.07, 4.664], [9.72, 5.294, 0.258], [4.8, 2.761, 1.699], [7.768, 10.54, 10.485], [1.247, 1.091, 9.099], [4.332, 3.905, 10.217], [3.36, 5.996, 5.315], [5.805, 6.599, 6.4], [4.068, 9.773, 10.182], [2.326, 1.034, 2.71], [2.823, 4.322, 3.332], [1.564, 4.344, 6.378], [2.867, 5.761, 10.017], [4.728, 8.029, 8.333], [0.211, 0.216, 0.999], [7.963, 4.572, 2.428], [4.119, 8.582, 5.82]], "Si": [[1.748, 0.635, 1.285], [10.783, 6.196, 1.078], [3.559, 9.052, 8.741], [5.357, 3.883, 0.615], [2.667, 3.441, 7.159], [1.833, 5.708, 5.544], [8.876, 6.515, 8.442], [6.796, 10.592, 6.03], [5.341, 8.068, 6.825], [2.458, 2.034, 9.51], [3.749, 9.311, 0.998]]}}, "structure_relaxed_by_dft": {"cubic_cell_side_angstrom": 10.865, "positions_angstrom": {"Al": [[10.231, 6.648, 4.08], [5.433, 6.814, 1.526], [8.419, 4.217, 0.788], [7.129, 8.881, 3.433], [4.533, 3.869, 3.193], [5.653, 2.015, 7.862], [10.753, 0.243, 8.604], [7.166, 5.55, 3.537], [2.436, 6.624, 0.605], [0.497, 9.41, 0.382], [4.368, 0.71, 10.391], [4.065, 1.27, 2.503], [8.811, 9.244, 10.124], [0.586, 7.803, 9.276], [4.845, 5.257, 5.803]], "B": [[3.084, 9.348, 6.234], [3.285, 0.733, 7.553], [9.64, 0.202, 5.974], [1.777, 5.039, 2.923], [7.443, 4.394, 7.742], [5.13, 1.612, 5.098], [9.209, 2.037, 9.966], [1.191, 1.123, 6.536], [3.208, 4.517, 9.718], [6.891, 0.553, 9.989], [8.174, 0.886, 8.001], [8.286, 5.886, 6.031], [9.132, 7.994, 2.068], [9.768, 9.318, 4.176], [7.711, 7.4, 10.822], [0.929, 8.276, 5.529]], "N": [[10.627, 8.315, 4.744], [2.387, 3.615, 8.86], [3.866, 7.691, 1.24], [3.968, 1.397, 8.668], [9.311, 1.367, 8.804], [3.298, 10.186, 7.442], [5.683, 1.074, 6.203], [0.769, 7.532, 0.249], [8.368, 0.329, 6.653], [10.535, 9.491, 9.505], [4.572, 2.132, 4.048], [8.609, 8.154, 0.731], [9.953, 6.894, 2.365], [1.395, 5.468, 1.652], [0.023, 0.529, 6.69], [2.815, 1.473, 0.213], [2.426, 1.693, 6.717], [8.857, 8.994, 3.088], [6.889, 0.881, 8.597]], "O": [[6.457, 7.27, 2.997], [2.166, 9.807, 1.025], [6.634, 10.11, 4.493], [5.043, 5.102, 1.73], [5.949, 1.096, 10.815], [6.566, 6.796, 0.212], [10.446, 6.594, 8.622], [8.136, 5.102, 8.713], [6.491, 3.522, 7.979], [1.863, 9.284, 5.635], [5.688, 4.801, 4.285], [4.522, 10.507, 1.773], [1.158, 7.055, 6.202], [0.917, 5.566, 4.129], [4.179, 3.847, 6.717], [8.612, 6.891, 6.874], [8.073, 7.673, 9.366], [2.19, 8.304, 8.909], [6.844, 3.879, 0.098], [6.515, 9.22, 6.857], [9.18, 2.666, 0.178], [9.665, 10.586, 4.709], [7.802, 4.669, 6.4], [8.542, 6.074, 4.667], [9.729, 5.288, 0.261], [4.817, 2.748, 1.712], [7.775, 10.523, 10.486], [1.253, 1.108, 9.095], [4.329, 3.891, 10.246], [3.365, 6.013, 5.326], [5.815, 6.6, 6.405], [4.06, 9.778, 10.195], [2.319, 1.03, 2.713], [2.837, 4.332, 3.322], [1.562, 4.358, 6.375], [2.892, 5.771, 10.019], [4.747, 8.044, 8.341], [0.209, 0.226, 0.98], [7.962, 4.579, 2.416], [4.143, 8.6, 5.828]], "Si": [[1.747, 0.639, 1.281], [10.789, 6.202, 1.081], [3.562, 9.055, 8.747], [5.368, 3.867, 0.621], [2.663, 3.451, 7.158], [1.833, 5.729, 5.547], [8.876, 6.522, 8.45], [6.805, 10.613, 6.037], [5.364, 8.078, 6.832], [2.471, 2.039, 9.514], [3.738, 9.311, 1.005]]}}, "notes_on_the_results": {"known_limit": "Over the 6 cells of amorphous B₃₇Al₃₆Si₂₇ oxynitride with 32% N, 15 of the 92 B atoms have only two neighbours. The learned potential's fast quench often leaves such atoms, so boron's coordination here, and the properties that depend on it, needn't be a real glass's."}, "run_times": ["melt and quench on the learned potential PET-MAD-S 1.6 (with VASP's single points, to correct its pressure), 6 runs (99 to 101 atoms): 6,448 to 6,896 s each on 4 vCPUs (AMD EPYC).", "r²SCAN+rVV10 relaxation in VASP, 6 runs (99 to 101 atoms): 236 to 427 s each on 16 vCPUs (AMD EPYC).", "r²SCAN response to a field in VASP, 4 runs (99 to 101 atoms): 611 to 1,380 s each on 16 vCPUs (AMD EPYC).", "r²SCAN+rVV10 force constants in VASP, 4 runs (99 to 101 atoms): 373 to 748 s each on 16 vCPUs (AMD EPYC, Intel Xeon).", "r²SCAN+rVV10 elastic constants in VASP, 6 runs (99 to 101 atoms): 527 to 898 s each on 16 vCPUs (AMD EPYC, Intel Xeon).", "HSE06 levels in VASP, 4 runs (99 to 101 atoms): 82 to 128 s each on 16 vCPUs (AMD EPYC, Intel Xeon).", "r²SCAN optical spectrum in VASP, 4 runs (99 to 101 atoms): 335 to 676 s each on 16 vCPUs (AMD EPYC, Intel Xeon)."]}